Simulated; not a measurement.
{"formula": "HfNbB4", "space_group": "Immm", "property": "relaxed structure and formation energy", "method": {"name": "r²SCAN", "program": "dft", "known_error": "On alloys and other crystals with few anions or none in our tests, it missed measured formation enthalpies by 0.05 eV per atom and volumes by 1.5% on average. Its competing phases and elements may have used any of our builds. Put on one zero, their energies agreed within 0.13 meV per atom in nine of ten, but about one magnetic run in fifty ended in another state."}, "notes": ["A learned potential took the relaxation's first steps, and DFT finished it. No distortion of lower symmetry was looked for, except any that an order of spins or orbitals brings, so the crystal may be unstable against one.", "The values with spin–orbit coupling rest on a further run, with no atom moved. All the others leave it out.", "The hull is built from a list of measured and predicted phases of these elements, in the same method. Most of those were relaxed by a learned potential and then loosely by DFT, which in a few left the potential's cell as it was.", "In our tests the cohesive energies of 22 transition metals missed by 0.4 eV per atom on average, and a compound carries its elements' errors in proportion.", "The states at the Fermi level are averaged over about 0.1 eV.", "The formation energy is relative to hcp Hf, bcc Nb and α-rhombohedral B.", "The relaxed crystal is itself among the listed phases, one from the Materials Project."], "values": {"formation_energy_eV_per_atom": -0.915, "energy_above_hull_meV_per_atom": 0, "cohesive_energy_eV_per_atom": 7.18, "band_gap_eV": 0.0, "states_at_fermi_level_per_eV_per_atom": 0.23, "unenhanced_sommerfeld_coefficient_mJ_per_K2_per_mol_of_atoms": 0.55, "density_g_per_cm3": 9.13, "volume_Å3_per_atom": 9.54, "magnetic_order": "none", "formation_energy_with_spin_orbit_eV_per_atom": -0.915, "band_gap_with_spin_orbit_eV": 0.0, "states_at_fermi_level_with_spin_orbit_per_eV_per_atom": 0.23, "dimensions_of_bonding": 3, "is_polar": false, "nearest_neighbours_Å": {"B–B": 1.79, "Hf–B": 2.47, "Nb–B": 2.48}, "neighbours": {"Hf": "12 B (4 at 2.47 and 8 at 2.48 Å), 6 Nb (4 at 3.12 and 2 at 3.40 Å) and 2 Hf at 3.12 Å", "Nb": "12 B at 2.48 Å, 6 Hf (4 at 3.12 and 2 at 3.40 Å) and 2 Nb at 3.12 Å", "B": "3 B (1 at 1.79 and 2 at 1.80 Å), 3 Hf (1 at 2.47 and 2 at 2.48 Å) and 3 Nb at 2.48 Å"}, "lowest_mixture_of_other_formulas": [{"formula": "HfB2", "space_group": "P6/mmm", "share_of_atoms": 0.5, "formation_energy_eV_per_atom": -1.07, "structure_is_from": "the Materials Project"}, {"formula": "Nb5B12", "space_group": "R-3m", "share_of_atoms": 0.315, "formation_energy_eV_per_atom": -0.719, "structure_is_from": "our own calculations"}, {"formula": "Nb2B3", "space_group": "Cmcm", "share_of_atoms": 0.185, "formation_energy_eV_per_atom": -0.819, "structure_is_from": "the Materials Project"}], "energy_above_that_mixture_meV_per_atom": -3}, "structure": {"cell": {"a": 3.123, "b": 5.393, "c": 6.796}, "sites": [["Hf", "2a", 0, 0, 0], ["Nb", "2c", 0.5, 0.5, 0], ["B", "8l", 0, 0.3337, 0.2499]], "relaxed_in": "r²SCAN", "before_relaxation": {"source": "a calculated one from the Materials Project", "space_group": "Immm", "cell": {"a": 3.128, "b": 5.4, "c": 6.811}, "sites": [["Hf", "2a", 0, 0, 0], ["Nb", "2c", 0.5, 0.5, 0], ["B", "8l", 0, 0.3339, 0.2502]]}}, "notes_on_the_results": {"notes": ["Another structure of this formula, one from the Materials Project in space group P6/mmm, lies 1 meV per atom above the crystal, which counts as a tie, and has nearly the same volume.", "No lower state came from starting with parallel or opposed spins."]}, "run_times": {"relaxation_and_ground_state": ["r²SCAN single point, 11 runs: from 4 s (6 atoms, 576 k-points, light settings) to 18 s (12 atoms, 288 k-points, spin-polarised, light settings) on 4 vCPUs, summing to 1.8 min.", "r²SCAN relaxation, 2 runs (6 atoms): 11 s (1,728 k-points, 4 steps) and 16 s (720 k-points, 6 steps) on 4 vCPUs (Intel Xeon).", "r²SCAN single point with band energies (6 atoms, 864 k-points, bands at 573 k-points): 31 s on 4 vCPUs (Intel Xeon Platinum 8124M).", "r²SCAN single point with density of states (6 atoms, 360 k-points, 2,880-point k-mesh for the density of states): 14 s on 4 vCPUs (AMD EPYC).", "r²SCAN+SOC single point with density of states (6 atoms, 360 k-points, 2,880-point k-mesh for the density of states): 37 s on 4 vCPUs (Intel Xeon 6975P-C).", "Together these used 15 vCPU-minutes."]}}